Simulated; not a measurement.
{"formula": "Ba2Pd6AuP", "space_group": "C2/m", "property": "electric field gradients and quadrupole couplings", "method": {"name": "r²SCAN", "program": "dft", "known_error": "These runs use's own PAW data, which differ from the ground state's."}, "notes": ["The gradients are for atoms at rest. Vzz is the tensor's principal value of largest size. A coupling is the size of eQVzz/h, for the isotope's tabulated quadrupole moment Q (Stone, IAEA, INDC(NDS)-0833, 2021). A site's number counts its element's sites in the structure's order.", "Spin–orbit coupling is left out, which can move the gradients at and beside Au. In our tests it moved some heavy elements' by next to nothing, and Bi's in Bi₂Se₃ by over half."], "caution": "Some of these results are doubtful; see the notes after them.", "structure": {"cell": {"a": 11.579, "b": 5.682, "c": 8.208, "beta": 126.57}, "sites": [["Ba", "4i", 0.2745, 0, 0.8214], ["Pd", "4i", 0.254, 0, 0.3789], ["Pd", "8j", 0.0245, 0.2408, 0.3083], ["Au", "2a", 0, 0, 0], ["P", "2d", 0, 0.5, 0.5]], "relaxed_in": "r²SCAN", "starting_structure": "a calculated one from the Alexandria database"}, "values": {"sites": {"Ba": {"Vzz_1e21_V_per_m2": 1.56, "asymmetry": 0.27, "isotope": "137Ba", "quadrupole_coupling_size_MHz": 8.89, "highest_NQR_line_MHz": 4.5}, "Pd1": {"Vzz_1e21_V_per_m2": null}, "Pd2": {"Vzz_1e21_V_per_m2": null}, "Au": {"Vzz_1e21_V_per_m2": -48.0, "asymmetry": 0.22, "Vzz_axis": "at 37° to its shortest bond (to Pd)", "isotope": "197Au", "quadrupole_coupling_size_MHz": 635, "highest_NQR_line_MHz": 320}, "P": {"Vzz_1e21_V_per_m2": -4.82, "asymmetry": 0.39}}}, "ground_state": {"method": "r²SCAN", "program": "dft", "energy_above_hull_meV_per_atom": 27, "magnetic_order": "none"}, "notes_on_the_results": {"notes": ["In 10²¹ V/m², Vzz comes out as −10.2 (asymmetry 0.20) at Pd1 and −10.5 (asymmetry 0.21) at Pd2. That isn't given as a value, since it's what is left of large parts that cancel, on which our codes have disagreed.", "By Löwdin's projections in the DFT code, Au's d orbitals hold 9.67 electrons, and dxy + dx²−y² − (dxz + dyz)/2 − dz² is +0.07, with z along the axis of Vzz. These counts move charge from anions to cations, so they compare only between sites with like neighbours, and to about 0.03 electron. A positive imbalance makes Vzz more positive, but uneven p orbitals, which aren't counted, often outweigh it.", "The gradient at Au is less sure than the known error says. Those of linear gold(I) were 11 to 38% too small, and those of square-planar gold(III) up to 1.9 mm/s off, most of all where the measured one is near zero.", "At Ba and P, a coarser mesh of k-points may change the gradient by up to a quarter, or by 0.04 × 10²¹ V/m² where it is small."]}, "run_times": {"this_property": ["r²SCAN single point with electric field gradients (10 atoms, 1,920 k-points): 1.9 min on 16 vCPUs (Intel Xeon).", "r²SCAN single point with electric field gradients on a coarser k-mesh as a check (10 atoms, 864 k-points): 3.2 min on 4 vCPUs (Intel Xeon).", "r²SCAN single point (10 atoms, 420 k-points): 14 s on 16 vCPUs (AMD EPYC).", "Together these used 47 vCPU-minutes."]}}